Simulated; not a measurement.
{"formula": "Ga2(TeO3)3·3H2O", "space_group": "R3c", "property": "elastic stiffness", "method": {"name": "r²SCAN, from the stresses under strains of about 1% with the atoms relaxed, at 0 K", "program": "dft", "known_error": "In our tests of r²SCAN on semiconductors and insulators without moments, the bulk modulus was typically 6% from the measured one (167 crystals), and the shear modulus 4%, mostly too high (57)."}, "notes": ["The constants are the independent ones, in Voigt's notation, with x along a and y in the plane of a and b.", "The first three moduli are a polycrystal's, as Hill's means of Reuss's and Voigt's bounds, and they give the sound speeds and the Debye temperature. The hydrostatic bulk modulus is a single crystal's, in the limit of zero pressure. The minimum conductivity is Cahill's estimate of what vibrations alone would carry in the same solid fully disordered, at high temperature, and isn't the crystal's.", "An elastically stable crystal can still have unstable vibrations.", "The values leave out spin–orbit coupling.", "The remaining notes are on the crystal's structure and ground state.", "The gap in r²SCAN is typically 20 to 30% too narrow, by our tests."], "structure": {"cell": {"a": 9.426, "c": 19.971}, "sites": [["Ga", "6a", 0, 0, 0], ["Ga", "6a", 0, 0, 0.2449], ["H", "18b", 0.038, 0.4534, 0.1151], ["H", "18b", 0.1034, 0.1854, 0.393], ["Te", "18b", 0.1488, 0.3882, 0.2865], ["O", "18b", 0.0433, 0.1819, 0.4337], ["O", "18b", 0.0364, 0.1915, 0.7992], ["O", "18b", 0.177, 0.4785, 0.7165], ["O", "18b", 0.1775, 0.4839, 0.8551]], "relaxed_in": "r²SCAN", "starting_structure": "a measured one from the Crystallography Open Database"}, "values": {"bulk_modulus_GPa": 49.8, "shear_modulus_GPa": 27.9, "young_modulus_GPa": 70.5, "poisson_ratio": 0.26, "elastically_stable": true, "elastic_constants_GPa": {"C11": 87.0, "C12": 38.6, "C13": 26.2, "C33": 92.5, "C44": 30.6, "C14": -6.2}, "density_g_per_cm3": 4.67, "hydrostatic_bulk_modulus_GPa": 49.8, "bulk_modulus_bounds_GPa": [49.8, 49.8], "shear_modulus_bounds_GPa": [27.0, 28.8], "universal_anisotropy_index": 0.33, "bulk_over_shear_modulus": 1.79, "young_moduli_along_x_y_z_GPa": [64.9, 64.9, 81.6], "linear_compressibilities_along_x_y_z_per_TPa": [6.47, 6.47, 7.14], "longitudinal_sound_speed_km_per_s": 4.32, "transverse_sound_speed_km_per_s": 2.44, "mean_sound_speed_km_per_s": 2.72, "debye_temperature_K": 362, "minimum_lattice_thermal_conductivity_W_per_m_K": 1.0}, "ground_state": {"method": "r²SCAN", "program": "dft", "energy_above_hull_meV_per_atom": 15, "magnetic_order": "none"}, "run_times": {"this_property": ["r²SCAN relaxation in a fixed cell for the elastic constants, 5 runs (46 atoms, 50 k-points): from 30 s (5 steps) to 88 s (7 steps) on 16 vCPUs (AMD EPYC), summing to 6.0 min."]}}